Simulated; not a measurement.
{"film": "amorphous InGaZnO₄ (cooled at 3 K/ps)", "defect": "an oxygen vacancy", "method": "Plane-wave PAW DFT in VASP 6.6.1, with the potentials In_d, Ga_d_GW, Zn, O and H, at 450 eV, in a periodic amorphous cell of about 72 metal atoms, made self-consistent at the one k-point (¼, ¼, ¼). Each run begins with a rough one in PBEsol, which in a charged cell gives a BRMIX warning, as it starts from neutral atoms. Every run is a single point at a structure that r²SCAN relaxed in our DFT code, in a cell that a learned potential had quenched. A defect's structure is a minimum from a search about one site. It needn't be the lowest there, nor its charge the stable one. The cell has one defect for about 100 O, and a uniform background cancels any charge. Its O are matched to the perfect film's by the least movement, which also names any vacant site, and a distance from the defect is from the nearest of that site and its H. r²SCAN and LAK are meta-GGAs, and HSE06 is a screened hybrid. A hyperfine coupling, as ESR or ENDOR sees it, is between the cell's one unpaired electron and a nucleus, with the atoms at rest, scalar relativity and no spin–orbit coupling. It has an isotropic (Fermi contact) part and a dipolar one, and its principal values include both. The core's polarisation is included for O, and left out for the metals. The nuclear g-factors are 5.586 for ¹H, −0.758 for ¹⁷O, 1.231 for ¹¹⁵In, 1.344 for ⁶⁹Ga and 0.350 for ⁶⁷Zn, from PySCF's table. An atom's spin is that within its own sphere, so the atoms' spins add up to less than one, and H's small sphere holds only about 37% of a neutral H atom's. The spread is the share of the atoms over which the spin lies, by the participation ratio of their spins' sizes. The pattern's standard deviation is that in field of all the ESR lines together, resolved splittings included, from the couplings of all the cell's In, Ga and H, taken as those isotopes, over all directions, at a g of 2 and in a much greater field. It isn't one line's width, and where one nucleus gives most of it, ESR may see separate lines. In, Ga and Zn count as bonded to O within 2.65, 2.35 and 2.5 Å, and to H within 2.45, 2.2 and 2.25, and H to O within 1.3.", "film's_making": "The film is modelled by 8 cubic, periodic and stoichiometric cells of 168 atoms, with no surface and no hydrogen of their own. A learned potential cooled each from a melt, at 3 K/ps from 1,900 to 700 K, at no pressure. r²SCAN relaxed the cells to zero pressure, though a cube keeps a shear stress of about 1 GPa, and aged them: it put a vacancy (neutral, and +2) or a proton at each O, or a hydride beside each metal atom, relaxed, undid that and relaxed again, and kept any form that was over 0.04 eV lower with no O–O or metal–metal bond. A wider search can still find lower ones. A sputtered or ALD film isn't made so, and its structure may differ.", "known_errors": "Such a form is almost never the stable one, and many sites have none. Of about 2,100, 99% lay over the mean of the two neighbouring charges in HSE06, and a neutral H atom by 1.7 to 3.2 eV. In eight small radicals in r²SCAN, each element's largest principal values were on average within 3% of those of PySCF with all electrons. In another, whose spin lies in a p orbital of O, r²SCAN's isotropic part there was 50% too large, and HSE06's 4%. At a Zn with spin in its d shell, the core's term that is left out can exceed the isotropic coupling. In six defects' cells in r²SCAN, four k-points moved the largest isotropic coupling by at most 3%, though in three the gap closed, so a larger cell, which wasn't tried, might not hold the electron so. LAK's and HSE06's values are at r²SCAN's structure, and would differ at their own. No second code has repeated a film.", "lab_check": "Against the largest principal values at ten nuclei, of interstitial Zn in ZnSe, H in CaF₂, muonium in MgO and the radicals ZnH, GaO and InO, HSE06's median miss was 5%, with eight within 30%, which passes our bars of 15% and three quarters. r²SCAN's was 5%, and LAK's 6%. But the only Ga and In among them, in GaO and InO, were 46 and 68% too small in HSE06, 30 and 44% in r²SCAN, and 10 and 12% in LAK. We found no measured coupling of a vacancy, or in a film.", "series": "Hyperfine couplings: oxygen vacancies in amorphous InGaZnO₄ (cooled at 3 K/ps)", "cell": {"name": "cell 8, site 93, from a later search", "atoms_with_no_defect": "In24 Ga24 Zn24 O96", "side_Å": 12.8, "film's_density_g/cm³": 5.88}, "charge": "+1", "metals_about_the_vacant_site_in_the_perfect_film": "In2GaZn", "atoms_within_4_Å_of_the_defect_or_described_below,_by_their_numbers_in_this_cell,_xyz_in_Å": "the vacant site: 0.00 0.00 0.00; Ga 41: 1.31 -0.46 0.68; Zn 61: -0.06 1.95 0.14; In 15: -1.84 -0.59 0.90; O 139: 0.11 -0.88 1.96; O 122: -1.63 -1.46 -0.99; In 5: -0.10 -1.13 -2.34; O 123: 1.97 -0.41 -2.02; O 161: 2.31 -1.94 0.41; O 144: 2.80 0.57 1.16; O 163: 0.88 2.51 1.70; O 106: -1.75 1.00 2.45; O 107: -0.18 1.29 -2.89; O 82: -1.57 2.71 -0.63; O 153: 1.52 2.71 -0.82; Zn 51: 1.72 1.49 -2.35; O 114: -3.61 0.45 0.51; Ga 40: 2.80 2.36 0.58; O 87: -2.22 -1.94 2.45; Ga 45: -1.50 2.52 -2.52; In 1: -0.83 -0.39 3.84; Zn 67: -0.71 2.61 2.90", "electrons": "one more than O²⁻, OH⁻, H⁻ and H₂ need", "spin's_spread": {"r²SCAN": 0.056, "LAK": 0.053, "HSE06": 0.049}, "atom_with_the_most_spin_in_its_sphere": {"r²SCAN": "Ga 41", "LAK": "Ga 41", "HSE06": "Ga 41"}, "nuclei,_which_are_any_H_and_the_atoms_with_the_most_spin_or_contact_density": [{"nucleus": "⁶⁹Ga of atom 41", "neighbours": "O at 1.81, 1.81 and 1.87 Å; nearest metal Zn at 2.82 Å", "from_the_defect_Å": 1.55, "in_the_perfect_film": "O at 1.78, 1.82, 1.85 and 1.89 Å; nearest metal Zn at 3.01 Å", "moved_from_there_Å": 0.51, "spin_in_s,_p_and_d": {"r²SCAN": "0.057 0.079 0.011", "LAK": "0.059 0.080 0.010", "HSE06": "0.060 0.081 0.013"}, "isotropic_coupling_MHz": {"r²SCAN": 1090, "LAK": 1118, "HSE06": 1118}, "principal_values_MHz": {"r²SCAN": [1036, 1039, 1196], "LAK": [1060, 1061, 1233], "HSE06": [1062, 1065, 1228]}}, {"nucleus": "¹⁷O of atom 139", "neighbours_(and_how_many_O_each_metal_has)": "Ga at 1.81 Å (3 O), In at 2.15 Å (6 O), In at 2.23 Å (5 O)", "from_the_defect_Å": 2.15, "in_the_perfect_film": "Ga at 1.78 Å (4 O), In at 2.04 Å (6 O)", "moved_from_there_Å": 1.09, "spin_in_s,_p_and_d": {"r²SCAN": "0.007 0.110 0.000", "LAK": "0.007 0.111 0.000", "HSE06": "0.007 0.111 0.000"}, "isotropic_coupling_MHz": {"r²SCAN": -57, "LAK": -61, "HSE06": -56}, "principal_values_MHz": {"r²SCAN": [-35, -36, -101], "LAK": [-41, -41, -102], "HSE06": [-34, -34, -101]}}, {"nucleus": "⁶⁷Zn of atom 61", "neighbours": "O at 1.86, 1.91 and 2.00 Å; nearest metal Ga at 2.82 Å", "from_the_defect_Å": 1.96, "in_the_perfect_film": "O at 1.88, 1.94, 1.96 and 2.01 Å; nearest metal Zn at 2.89 Å", "moved_from_there_Å": 0.05, "spin_in_s,_p_and_d": {"r²SCAN": "0.022 0.040 0.014", "LAK": "0.021 0.042 0.013", "HSE06": "0.024 0.042 0.012"}, "isotropic_coupling_MHz": {"r²SCAN": 95, "LAK": 90, "HSE06": 101}, "principal_values_MHz": {"r²SCAN": [85, 89, 112], "LAK": [79, 83, 108], "HSE06": [91, 94, 118]}}, {"nucleus": "¹⁷O of atom 122", "neighbours_(and_how_many_O_each_metal_has)": "Zn at 1.97 Å (4 O), In at 2.07 Å (5 O), In at 2.09 Å (5 O)", "from_the_defect_Å": 2.4, "in_the_perfect_film": "Zn at 1.88 Å (4 O), In at 2.09 Å (5 O), In at 2.09 Å (6 O)", "moved_from_there_Å": 0.26, "spin_in_s,_p_and_d": {"r²SCAN": "0.004 0.032 0.000", "LAK": "0.004 0.035 0.000", "HSE06": "0.004 0.029 0.000"}, "isotropic_coupling_MHz": {"r²SCAN": -34.3, "LAK": -34.0, "HSE06": -35.9}, "principal_values_MHz": {"r²SCAN": [-27.5, -28.0, -47.4], "LAK": [-27.6, -27.8, -46.7], "HSE06": [-29.2, -29.9, -48.6]}}, {"nucleus": "¹¹⁵In of atom 1", "neighbours": "O at 2.06, 2.15, 2.17, 2.18, 2.42 and 2.50 Å; nearest metal In at 3.11 Å", "from_the_defect_Å": 3.95, "in_the_perfect_film": "O at 2.04, 2.11, 2.15, 2.20, 2.39 and 2.54 Å; nearest metal Zn at 3.14 Å", "moved_from_there_Å": 0.11, "spin_in_s,_p_and_d": {"r²SCAN": "0.003 0.002 0.002", "LAK": "0.003 0.002 0.002", "HSE06": "0.004 0.002 0.002"}, "isotropic_coupling_MHz": {"r²SCAN": 104, "LAK": 84, "HSE06": 100}, "principal_values_MHz": {"r²SCAN": [100, 101, 111], "LAK": [80, 81, 92], "HSE06": [95, 96, 107]}}, {"nucleus": "¹¹⁵In of atom 5", "neighbours": "O at 2.06, 2.07, 2.17, 2.21 and 2.49 Å; nearest metal Zn at 3.09 Å", "from_the_defect_Å": 2.6, "in_the_perfect_film": "O at 2.09, 2.11, 2.19, 2.21, 2.38 and 2.63 Å; nearest metal Zn at 3.12 Å", "moved_from_there_Å": 0.24, "spin_in_s,_p_and_d": {"r²SCAN": "0.002 0.000 0.001", "LAK": "0.001 -0.001 0.001", "HSE06": "0.003 0.001 0.001"}, "isotropic_coupling_MHz": {"r²SCAN": 78.6, "LAK": 35.9, "HSE06": 77.2}, "principal_values_MHz": {"r²SCAN": [75.1, 76.1, 84.5], "LAK": [32.3, 34.0, 41.5], "HSE06": [73.1, 74.2, 84.2]}}], "ESR_pattern's_standard_deviation_mT": {"whole": {"r²SCAN": 46.1, "LAK": 46.3, "HSE06": 46.9}, "without_the_nucleus_that_adds_most": {"r²SCAN": 14.8, "LAK": 11.7, "HSE06": 13.9}}, "run_times": ["r²SCAN single point with spin, and hyperfine couplings, in VASP (167 atoms): 2,013 s on 16 vCPUs (Intel Xeon).", "LAK single point with spin, and hyperfine couplings, in VASP (167 atoms): 3,632 s on 16 vCPUs (AMD EPYC).", "HSE06 single point with spin, and hyperfine couplings, in VASP (167 atoms): 5,499 s on 32 vCPUs (Intel Xeon)."]}